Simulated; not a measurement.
{"material": "amorphous SiO₂/largely crystalline HfO₂ with an oxide layer of Te", "family": "dipole layers between amorphous silica and largely crystalline hafnia", "design": {"dopant": "Te", "codopant": null, "share": 50}, "added_cations_1e14_per_cm2": {"Te": 7.26}, "method": "Learned potentials made this structure. NEP89 quenched the two films, and PET-MAD relaxed them, and then, with every mass set to 25 u, melted the middle of the stack at 5000 K, held it at 3200 K for 4.5 ps, cooled it to 1400 K in 9 ps and then to 100 K, and relaxed it. r²SCAN at 500 eV (PAW, Γ point, dipole correction) then relaxed it for up to 12 steps, towards 0.12 eV/Å. Atoms tagged 0 stayed where the potentials put them, and those tagged 2 moved as one body. The undoped stacks' and crystalline oxides' values were calculated beforehand in the DFT code, with the same PAW files. A threshold shift is the vacuum step of a blank, which is the same stack with a layer of HfO₂, less this stack's.", "check_against_measurements": "This method missed its check: for six elements, differences between mean shifts were 0.32 V off, where 0.25 was allowed and predicting no change gives 0.44. That supports a large change's direction, and not its size. The other quantities are unchecked. No measured shift was compared for Te.", "limits": "There is no silicon channel, gate metal or fixed charge, and the layer was put at the interface by hand. The potentials have no explicit long-range electrostatics. PET-MAD's energies favour large dipoles more than r²SCAN's do, so it probably exaggerates differences between layers. The slab's free faces can set its gap. The melt's height is fixed by an assumed volume for each oxide, which the added thickness mostly repeats.", "note": "This is one small glass. Its step scatters from glass to glass by 0.6 to 1.2 V, depending on the layer, so only the mean of many is a prediction. A state's shares are as the DFT code divides it among the atoms, and another division would give other shares.", "zero_of_the_shifts": "The blank only adds HfO₂ to HfO₂, which should shift nothing, yet its vacuum step lies 0.26 ± 0.05 V from that of the stack with no layer, for an unknown cause. So the zero of these shifts is unsure by about that much, and those from the blank were mostly more negative than the measured ones.", "threshold_shift_of_all_cells_V": {"mean": -0.907, "standard_error": 0.072, "cells": 128, "mean_from_the_stack_with_no_layer": -0.642}, "r2SCAN": {"vacuum_step_hafnia_less_silica_eV": -0.046, "slab_gap_eV": 3.157, "highest_filled_state_shares": {"O": 0.82, "Si": 0.0, "Hf": 0.05, "Te": 0.14}, "lowest_empty_state_shares": {"O": 0.44, "Si": 0.01, "Hf": 0.03, "Te": 0.53}, "threshold_shift_V": -0.408, "largest_force_left_eV_per_angstrom": 0.109, "dopants": {"Te": {"effective_coordination_number": 3.38, "oxygen_bond_angstrom": 1.952, "share_of_its_oxygens_on_Si": 0.32, "share_of_its_oxygens_on_Hf": 0.52}}, "Si_O_Si_bridges": 43, "oxygens_on_one_Si": 10, "O_O_bonds": 0}, "structure_from_the_learned_potentials": {"cell_angstrom": [10.5, 10.5, 30.0], "elements": "O O Si Si Si O O O Si O O Si O O Si O Si O Si Si O O O O O Si O Si O O O O Si O Si Si O O Si O O O O Si O O O O O O Si O O Si O O O O O O Si O Si O Si Si O O O Si Si O O O O O O O Hf O O Hf O Hf O Hf Hf O Hf O Hf Hf O O Hf O O O Hf O O O O O O Hf O O Hf O O Hf O O Hf O Hf O Hf O Hf Hf Hf O Hf O Hf O O O Hf O O O O O O O O O Hf O O Hf Te O O O O Te O O O O Te O Te Te Te O O O O O O O Te Te", "tags": "111000111001100110111010000111100000001000100111101011110011111010111000221111211121221112211211222122211221112111112111122122111212121122111112111111111111111111111111", "positions_angstrom": [[5.091, 6.228, 10.103], [9.594, 0.556, 10.634], [0.718, 6.188, 10.935], [5.177, 0.056, 6.752], [10.236, 8.836, 7.138], [8.065, 0.122, 8.451], [0.751, 2.044, 12.189], [1.808, 6.989, 11.789], [5.56, 0.755, 12.426], [1.141, 4.42, 7.531], [4.697, 5.555, 5.571], [1.542, 3.259, 11.418], [6.651, 0.157, 13.433], [2.021, 5.082, 5.167], [1.091, 3.98, 5.965], [5.164, 5.069, 12.489], [6.99, 0.294, 15.007], [6.965, 6.523, 6.715], [9.016, 9.956, 9.579], [4.802, 4.818, 9.343], [1.113, 6.282, 9.352], [5.476, 10.496, 8.315], [8.017, 6.717, 9.117], [4.266, 1.364, 6.353], [8.49, 2.088, 6.722], [3.159, 6.142, 5.697], [2.283, 10.496, 5.381], [4.959, 0.113, 9.795], [0.694, 4.621, 11.435], [1.62, 2.702, 9.884], [5.215, 3.63, 10.37], [9.384, 10.019, 6.342], [2.674, 8.983, 5.895], [4.204, 9.258, 6.472], [2.622, 1.268, 6.365], [8.585, 3.684, 6.378], [8.774, 4.814, 7.559], [2.877, 6.382, 7.284], [2.298, 1.298, 9.489], [6.706, 0.15, 6.146], [2.934, 7.616, 5.013], [1.292, 8.655, 6.727], [0.399, 9.944, 12.712], [8.154, 0.487, 6.873], [1.854, 2.555, 5.787], [8.245, 8.877, 10.501], [3.207, 4.684, 9.174], [2.308, 8.571, 14.034], [3.733, 6.697, 15.018], [9.471, 7.399, 6.945], [4.665, 3.621, 11.908], [7.084, 4.106, 5.788], [7.113, 6.781, 11.642], [0.42, 0.575, 11.561], [6.072, 0.498, 10.904], [1.99, 6.688, 19.261], [10.009, 3.853, 5.532], [5.543, 4.683, 7.935], [9.633, 1.646, 17.331], [9.713, 6.744, 11.131], [8.279, 7.261, 10.611], [4.684, 7.651, 12.361], [0.708, 9.12, 14.086], [2.164, 1.002, 7.925], [5.53, 6.436, 11.657], [2.068, 5.464, 8.348], [4.407, 2.708, 17.816], [3.855, 1.297, 9.877], [5.312, 2.35, 12.687], [8.352, 6.4, 7.577], [6.032, 5.204, 6.461], [10.206, 9.215, 8.718], [9.416, 3.285, 23.342], [1.91, 10.146, 22.723], [2.089, 1.654, 21.119], [5.233, 3.863, 20.124], [4.285, 9.173, 10.15], [7.73, 9.008, 21.305], [3.352, 8.546, 23.172], [7.318, 1.118, 20.615], [10.048, 3.332, 19.422], [5.898, 1.996, 19.295], [9.994, 8.629, 24.987], [5.945, 3.744, 22.159], [1.94, 1.551, 24.648], [3.121, 1.509, 22.985], [0.695, 10.055, 17.322], [4.968, 5.585, 22.23], [6.095, 9.771, 17.534], [4.17, 3.328, 23.138], [8.727, 1.366, 23.138], [0.708, 10.473, 21.097], [5.784, 0.937, 15.894], [6.851, 4.702, 23.883], [6.036, 0.07, 22.006], [5.517, 3.963, 15.583], [9.807, 6.979, 23.101], [7.253, 7.692, 24.913], [5.978, 6.566, 23.962], [9.402, 6.728, 19.896], [9.921, 10.12, 22.847], [1.545, 3.501, 22.849], [2.021, 8.597, 24.802], [6.808, 2.064, 22.912], [4.622, 0.352, 18.517], [0.667, 6.872, 24.562], [1.764, 6.761, 22.863], [0.133, 8.599, 20.865], [3.708, 5.032, 19.52], [2.443, 5.041, 21.15], [1.933, 4.976, 24.871], [8.907, 8.599, 19.604], [10.314, 3.419, 15.373], [9.929, 1.605, 21.262], [8.851, 1.638, 19.338], [7.107, 8.557, 18.739], [8.76, 5.189, 23.103], [7.727, 4.456, 21.315], [1.014, 3.441, 20.849], [2.336, 3.414, 19.266], [0.937, 6.769, 20.958], [3.064, 5.122, 23.163], [0.552, 3.334, 24.543], [3.757, 5.436, 17.506], [8.423, 8.489, 23.508], [9.936, 1.369, 24.83], [3.186, 8.357, 19.161], [10.297, 5.017, 21.368], [0.113, 7.59, 14.15], [7.42, 10.282, 23.506], [2.947, 1.424, 19.017], [9.957, 5.16, 24.883], [7.565, 5.996, 18.037], [5.437, 8.337, 22.725], [7.494, 6.814, 22.58], [2.845, 8.15, 21.253], [3.982, 6.712, 24.223], [4.348, 10.47, 23.41], [9.841, 5.138, 17.569], [4.602, 6.841, 19.656], [8.687, 4.846, 19.573], [2.147, 10.144, 19.647], [7.238, 0.814, 18.157], [0.728, 10.219, 24.436], [8.673, 2.727, 16.168], [0.356, 9.995, 15.364], [4.788, 1.493, 21.059], [1.624, 0.187, 10.493], [1.04, 5.972, 15.887], [3.32, 8.89, 11.815], [7.182, 9.408, 15.807], [5.188, 9.29, 20.442], [7.555, 3.216, 18.843], [1.824, 1.205, 17.457], [1.886, 6.574, 14.157], [3.04, 3.501, 12.012], [4.326, 2.606, 15.853], [8.878, 6.613, 16.806], [6.099, 7.643, 20.826], [2.045, 8.755, 17.504], [9.968, 10.368, 19.16], [4.658, 8.173, 17.358], [8.312, 1.311, 14.945], [2.605, 3.788, 15.407], [9.628, 8.186, 17.599], [4.15, 10.457, 12.655], [4.922, 6.445, 16.445], [1.197, 4.194, 16.62]]}, "structure_after_r2SCAN": {"cell_angstrom": [10.5, 10.5, 30.0], "elements": "O O Si Si Si O O O Si O O Si O O Si O Si O Si Si O O O O O Si O Si O O O O Si O Si Si O O Si O O O O Si O O O O O O Si O O Si O O O O O O Si O Si O Si Si O O O Si Si O O O O O O O Hf O O Hf O Hf O Hf Hf O Hf O Hf Hf O O Hf O O O Hf O O O O O O Hf O O Hf O O Hf O O Hf O Hf O Hf O Hf Hf Hf O Hf O Hf O O O Hf O O O O O O O O O Hf O O Hf Te O O O O Te O O O O Te O Te Te Te O O O O O O O Te Te", "tags": "111000111001100110111010000111100000001000100111101011110011111010111000221111211121221112211211222122211221112111112111122122111212121122111112111111111111111111111111", "positions_angstrom": [[5.127, 6.228, 10.104], [9.608, 0.549, 10.651], [0.806, 6.259, 10.942], [5.177, 0.056, 6.752], [10.236, 8.836, 7.138], [8.065, 0.122, 8.451], [0.751, 2.102, 12.172], [1.923, 7.08, 11.727], [5.673, 0.782, 12.452], [1.141, 4.42, 7.531], [4.697, 5.555, 5.571], [1.586, 3.298, 11.419], [6.828, 0.306, 13.457], [2.021, 5.082, 5.167], [1.091, 3.98, 5.965], [5.21, 5.066, 12.482], [7.121, 0.502, 15.039], [6.965, 6.523, 6.715], [9.026, 9.963, 9.586], [4.81, 4.826, 9.35], [1.108, 6.291, 9.331], [5.476, 10.496, 8.315], [8.063, 6.706, 9.126], [4.266, 1.364, 6.353], [8.49, 2.088, 6.722], [3.159, 6.142, 5.697], [2.283, 10.496, 5.381], [4.987, 0.114, 9.813], [0.8, 4.693, 11.453], [1.665, 2.729, 9.885], [5.224, 3.628, 10.359], [9.384, 10.019, 6.342], [2.674, 8.983, 5.895], [4.204, 9.258, 6.472], [2.622, 1.268, 6.365], [8.585, 3.684, 6.378], [8.774, 4.814, 7.559], [2.877, 6.382, 7.284], [2.317, 1.31, 9.498], [6.706, 0.15, 6.146], [2.934, 7.616, 5.013], [1.292, 8.655, 6.727], [0.44, 10.036, 12.788], [8.154, 0.487, 6.873], [1.854, 2.555, 5.787], [8.254, 8.873, 10.495], [3.214, 4.708, 9.181], [2.374, 8.693, 14.125], [3.77, 6.915, 15.22], [9.471, 7.399, 6.945], [4.706, 3.619, 11.907], [7.084, 4.106, 5.788], [7.166, 6.758, 11.638], [0.435, 0.613, 11.586], [6.117, 0.509, 10.904], [2.129, 6.879, 19.43], [10.009, 3.853, 5.532], [5.543, 4.683, 7.935], [9.802, 1.825, 17.448], [9.78, 6.79, 11.151], [8.334, 7.259, 10.619], [4.746, 7.654, 12.366], [0.779, 9.252, 14.184], [2.164, 1.002, 7.925], [5.575, 6.432, 11.657], [2.068, 5.464, 8.348], [4.561, 2.941, 17.944], [3.876, 1.292, 9.88], [5.38, 2.372, 12.686], [8.352, 6.4, 7.577], [6.032, 5.204, 6.461], [10.206, 9.215, 8.718], [9.606, 3.469, 23.51], [2.1, 10.33, 22.892], [2.267, 1.847, 21.283], [5.401, 4.064, 20.286], [4.306, 9.18, 10.185], [7.917, 9.194, 21.478], [3.542, 8.73, 23.34], [7.485, 1.262, 20.68], [10.219, 3.536, 19.576], [6.062, 2.215, 19.437], [10.184, 8.814, 25.155], [6.13, 3.936, 22.33], [2.13, 1.735, 24.817], [3.311, 1.693, 23.154], [0.81, 10.225, 17.438], [5.169, 5.794, 22.385], [6.27, 10.022, 17.623], [4.36, 3.512, 23.306], [8.917, 1.551, 23.306], [0.894, 10.663, 21.271], [5.918, 1.201, 15.886], [7.041, 4.886, 24.051], [6.238, 0.264, 22.154], [5.573, 4.236, 15.725], [9.997, 7.164, 23.269], [7.443, 7.876, 25.082], [6.168, 6.75, 24.13], [9.569, 6.921, 20.082], [10.111, 10.305, 23.015], [1.735, 3.686, 23.017], [2.211, 8.781, 24.97], [7.01, 2.232, 23.013], [4.818, 0.58, 18.654], [0.857, 7.056, 24.73], [1.954, 6.945, 23.032], [0.327, 8.791, 21.02], [3.864, 5.199, 19.67], [2.624, 5.225, 21.309], [2.123, 5.161, 25.04], [9.071, 8.794, 19.795], [10.37, 3.643, 15.545], [10.101, 1.799, 21.415], [9.027, 1.84, 19.465], [7.346, 8.919, 18.804], [8.95, 5.373, 23.271], [7.909, 4.639, 21.49], [1.183, 3.623, 21.021], [2.499, 3.593, 19.423], [1.096, 6.955, 21.144], [3.254, 5.306, 23.331], [0.742, 3.518, 24.711], [3.913, 5.692, 17.68], [8.613, 8.673, 23.677], [10.126, 1.553, 24.998], [3.322, 8.531, 19.326], [10.472, 5.2, 21.554], [0.184, 7.723, 14.275], [7.61, 10.466, 23.674], [3.11, 1.599, 19.166], [10.147, 5.344, 25.051], [7.688, 6.265, 18.257], [5.627, 8.521, 22.893], [7.673, 7.008, 22.744], [3.03, 8.338, 21.43], [4.172, 6.897, 24.392], [4.538, 10.654, 23.578], [9.939, 5.378, 17.714], [4.745, 7.027, 19.861], [8.852, 5.045, 19.746], [2.361, 10.331, 19.843], [7.38, 1.14, 18.168], [0.918, 10.403, 24.604], [8.757, 2.851, 16.32], [0.493, 10.146, 15.466], [4.979, 1.696, 21.219], [1.632, 0.22, 10.513], [1.155, 6.182, 16.072], [3.391, 8.911, 11.876], [7.303, 9.635, 15.876], [5.381, 9.472, 20.613], [7.732, 3.441, 19.006], [1.972, 1.358, 17.627], [1.966, 6.726, 14.366], [3.087, 3.477, 12.027], [4.436, 2.844, 16.001], [8.968, 6.856, 17.001], [6.223, 7.807, 21.028], [2.176, 8.959, 17.676], [10.139, 10.562, 19.317], [4.821, 8.38, 17.517], [8.469, 1.49, 15.03], [2.661, 3.993, 15.586], [9.826, 8.374, 17.772], [4.309, 10.432, 12.726], [5.032, 6.676, 16.583], [1.249, 4.377, 16.785]]}, "run_times": ["melt and quench of 2 cells with the learned potential PET-MAD, 64 runs (168 atoms): 2,813 to 6,024 s each on 4 vCPUs (AMD EPYC, Intel Xeon).", "r²SCAN relaxation, 128 runs (168 atoms): 122 to 810 s each on 16 vCPUs (AMD EPYC, Intel Xeon).", "HSE06 single point, 4 runs (168 atoms): 427 to 714 s each on 16 vCPUs (AMD EPYC, Intel Xeon)."]}